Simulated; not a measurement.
{"formula": "C8H7IO4", "space_group": "Fdd2", "property": "relaxed structure and formation energy", "method": {"name": "r²SCAN+rVV10", "program": "dft", "known_error": "On molecular and organic crystals with hydrogen in our tests, none with a Hubbard U, it put 14 formation energies 0.1 eV per atom below their measured enthalpies, and made volumes 5% too small, on average. Its competing phases and elements may have used any of our builds. Put on one zero, their energies agreed within 0.13 meV per atom in nine of ten, but about one magnetic run in fifty ended in another state."}, "notes": ["The values with spin–orbit coupling rest on a further run, with no atom moved. All the others leave it out.", "The hull is built from a list of measured and predicted phases of these elements, in the same method. Most of those were relaxed by a learned potential and then loosely by DFT, which in a few left the potential's cell as it was.", "The formation energy leaves out zero-point energy, which matters with so much hydrogen.", "The cohesive energy is relative to free atoms, and not to free molecules.", "An organic compound can lie far above the hull and still keep, since its bonds change only over high barriers.", "The groups are judged by their atoms' distances, and leave out bonds to metals.", "A label such as C1 counts that element's sites, in the structure's order.", "The formation energy is relative to graphite, H₂ molecules, O₂ molecules and solid I₂.", "Our list of phases has no other structure of this formula, so none was compared.", "In a crystal of molecules, the gap in r²SCAN+rVV10 was typically 35 to 45% narrower than by G₀W₀ in our tests."], "values": {"formation_energy_eV_per_atom": -0.302, "energy_above_hull_meV_per_atom": 310, "cohesive_energy_eV_per_atom": 4.85, "band_gap_eV": 2.54, "gap_is_direct": true, "least_direct_gap_eV": 2.54, "density_g_per_cm3": 2.17, "volume_Å3_per_atom": 11.23, "magnetic_order": "none", "formation_energy_with_spin_orbit_eV_per_atom": -0.301, "band_gap_with_spin_orbit_eV": 2.47, "least_direct_gap_with_spin_orbit_eV": 2.47, "covalent_groups_of_non_metals_per_formula_unit": {"C8H7IO4": 1}, "dimensions_of_bonding": 0, "is_polar": true, "nearest_neighbours_Å": {"C–H": 1.08, "C–O": 1.21, "C–C": 1.33, "C–I": 2.08}, "neighbours": {"C1 and C5": "1 H at 1.09 to 1.11 Å, 1 O at 1.22 to 1.33 Å and 1 C at 1.35 to 1.45 Å (O–C–C 120 to 125°)", "C2": "2 C at 1.35 and 1.45 Å (120° apart) and 1 I at 2.08 Å", "C3": "1 H at 1.09 Å, 2 O at 1.42 and 1.43 Å and 1 C at 1.49 Å", "C4": "3 H at 1.09 Å and 1 C at 1.48 Å", "C6": "2 O at 1.21 and 1.38 Å and 1 C at 1.48 Å", "C7": "1 H at 1.08 Å and 2 C at 1.33 and 1.49 Å (C–C–C 110°)", "C8": "3 C (1 at 1.33 and 2 at 1.48 Å)", "H1, H2, H3, H4, H5, H6 and H7": "1 C at 1.08 to 1.11 Å", "O1 and O2": "2 C at 1.33 to 1.43 Å (108 to 118° apart)", "O3 and O4": "1 C at 1.21 to 1.22 Å", "I": "1 C at 2.08 Å"}, "lowest_mixture_of_other_formulas": [{"formula": "H2O", "space_group": "R-3", "share_of_atoms": 0.525, "formation_energy_eV_per_atom": -1.067, "structure_is_from": "the Materials Project"}, {"formula": "C", "share_of_atoms": 0.388}, {"formula": "I2", "share_of_atoms": 0.05}, {"formula": "CO2", "space_group": "Pa-3", "share_of_atoms": 0.037, "formation_energy_eV_per_atom": -1.384, "structure_is_from": "the Materials Project"}], "energy_above_that_mixture_meV_per_atom": 310}, "structure": {"cell": {"a": 26.549, "b": 33.314, "c": 4.065}, "sites": [["C", "16b", 0.0094, 0.1677, 0.0015], ["C", "16b", 0.021, 0.1343, 0.1739], ["C", "16b", 0.0491, 0.2885, 0.25], ["C", "16b", 0.0647, 0.0086, 0.9285], ["C", "16b", 0.0733, 0.124, 0.2303], ["C", "16b", 0.0999, 0.2385, 0.4416], ["C", "16b", 0.1007, 0.2937, 0.1147], ["C", "16b", 0.1193, 0.0148, 0.9794], ["H", "16b", 0.019, 0.2847, 0.0697], ["H", "16b", 0.0387, 0.1865, 0.8934], ["H", "16b", 0.045, 0.0097, 0.1645], ["H", "16b", 0.0494, 0.0319, 0.7691], ["H", "16b", 0.0572, 0.479, 0.3227], ["H", "16b", 0.1006, 0.1451, 0.1169], ["H", "16b", 0.1106, 0.3184, 0.9549], ["O", "16b", 0.0386, 0.3219, 0.4557], ["O", "16b", 0.0512, 0.2531, 0.4479], ["O", "16b", 0.0875, 0.0951, 0.3882], ["O", "16b", 0.1109, 0.2087, 0.5941], ["I", "16b", 0.0354, 0.4039, 0.8445]], "relaxed_in": "r²SCAN+rVV10", "before_relaxation": {"source": "a measured one from the Crystallography Open Database", "space_group": "Fdd2", "cell": {"a": 26.688, "b": 33.738, "c": 4.172}, "sites": [["C", "16b", 0.0093, 0.1666, 0], ["C", "16b", 0.0189, 0.1343, 0.172], ["C", "16b", 0.0484, 0.2902, 0.243], ["C", "16b", 0.0662, 0.008, 0.919], ["C", "16b", 0.0727, 0.1242, 0.237], ["C", "16b", 0.0978, 0.2402, 0.44], ["C", "16b", 0.0996, 0.2942, 0.114], ["C", "16b", 0.1209, 0.0151, 0.979], ["H", "16b", 0.0233, 0.2879, 0.073], ["H", "16b", 0.0353, 0.182, 0.918], ["H", "16b", 0.0493, 0.004, 0.119], ["H", "16b", 0.0517, 0.0305, 0.814], ["H", "16b", 0.0621, 0.485, 0.284], ["H", "16b", 0.0975, 0.1405, 0.152], ["H", "16b", 0.11, 0.314, 0.974], ["O", "16b", 0.0391, 0.3233, 0.447], ["O", "16b", 0.0504, 0.2549, 0.441], ["O", "16b", 0.085, 0.0966, 0.392], ["O", "16b", 0.1084, 0.2103, 0.585], ["I", "16b", 0.0359, 0.4038, 0.8343]]}}, "measured": ["Measured at 117 K: a = 26.688 Å, b = 33.738 Å and c = 4.172 Å (Dieckmann et al., The Journal of organic chemistry, 2017; COD 4033264). The relaxed volume is 4.3% smaller. In the measured cell, the relaxed fractional coordinates put every atom but H within 0.09 Å of its measured place, and every H within 0.29 Å. A measured place of H is often rough, above all where it was found with X-rays, which hardly see H and put it too near the atom that it is bonded to."], "notes_on_the_results": {"notes": ["DFT reaches this structure both by itself and after a learned potential has taken the relaxation's first steps. No distortion of lower symmetry was looked for, except any that an order of spins or orbitals brings, so the crystal may be unstable against one.", "The strongest bonds, judged by their lengths, form separate C₈H₇O₄I groups, and the shortest contact between those is H–O at 2.09 Å. Between atoms other than H it is C–O at 3.06 Å.", "No moments survive from a start with parallel spins.", "The band gap is direct, at Γ. The valence bands are as high at a point near k = (0.5, 0.17, 0), to within 0.01 eV. Here k is in the reciprocal axes of the conventional cell."]}, "run_times": {"relaxation_and_ground_state": ["The learned potential PET-MAD, first guess at the structure, which DFT may not use (80 atoms): 55 s on 4 vCPUs (Intel Xeon).", "r²SCAN+rVV10 single point, 3 runs (80 atoms): from 14 s (10 k-points) to 39 s (12 k-points, spin-polarised) on 16 vCPUs (Intel Xeon), summing to 80 s.", "r²SCAN+rVV10 relaxation, 5 runs (80 atoms): from 17 s (10 k-points, 6 steps) to 99 s (81 k-points, 2 steps) on 16 vCPUs, summing to 4.1 min.", "r²SCAN+rVV10 single point with band energies, 2 runs (80 atoms, 12 k-points): 29 s (bands at 33 k-points) and 31 s (bands at 15 k-points) on 16 vCPUs (Intel Xeon).", "r²SCAN+rVV10+SOC single point with band energies (80 atoms, 10 k-points, bands at 12 k-points): 2.1 min on 16 vCPUs (Intel Xeon).", "Together these used 2.3 vCPU-hours."]}}